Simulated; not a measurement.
{"formula": "BaAgP3O9", "space_group": "P2_12_12_1", "property": "pair of antisites", "of": {"defect": "Ag and Ba on each other's sites", "charge": 0}, "method": {"name": "r²SCAN supercell, relaxed in a fixed cell", "program": "dft", "known_error": "It wasn't checked against measurement; in our tests larger cells changed it by up to 0.52 eV, and may change it by more where the two atoms aren't neighbours or leave their sites."}, "notes": ["Two nearby atoms of unlike elements, from among Ag and Ba, were exchanged in a supercell of 112 atoms that repeats every 11.8 Å, and all atoms were relaxed in the fixed cell.", "Only the neutral defect was calculated, though in a crystal with a gap a charged one may cost less.", "The remaining notes are on the crystal's structure and ground state.", "r²SCAN puts Cu's and Ag's filled d levels too high, so such a compound's gap is typically 0.8 to 1.5 eV too narrow, and can close."], "structure": {"cell": {"a": 5.91, "b": 11.113, "c": 12.358}, "sites": [["Ag", "4a", 0.1029, 0.0166, 0.3665], ["Ba", "4a", 0.0958, 0.3904, 0.4187], ["P", "4a", 0.0896, 0.2956, 0.6854], ["P", "4a", 0.1055, 0.6537, 0.6432], ["P", "4a", 0.1113, 0.9138, 0.6317], ["O", "4a", -0.0075, 0.0627, 0.9308], ["O", "4a", 0.0139, 1.001, 0.5526], ["O", "4a", 0.0837, 0.1797, 0.763], ["O", "4a", 0.0766, 0.4021, 0.7732], ["O", "4a", 0.1062, 0.7815, 0.5806], ["O", "4a", 0.1154, 0.7979, 0.886], ["O", "4a", 0.1633, 0.0587, 0.1796], ["O", "4a", 0.1733, 0.3673, 0.1978], ["O", "4a", 0.1886, 0.6994, 0.1287]], "relaxed_in": "r²SCAN", "starting_structure": "a measured one from the Crystallography Open Database"}, "values": {"energy_to_exchange_two_nearby_atoms_eV": 1.11}, "ground_state": {"method": "r²SCAN", "program": "dft", "energy_above_hull_meV_per_atom": 0, "magnetic_order": "none"}, "notes_on_the_results": {"notes": ["The cheapest pair is Ag–Ba (3.97 Å), whose exchange takes 1.11 eV.", "The mean distance to the atoms that were nearest to each site goes from 2.40 to 2.57 Å with Ba on Ag's site (3 O) and from 2.77 to 2.72 Å with Ag on Ba's site (7 O, which end at 2.56 to 3.03 Å).", "The crystal's gap in r²SCAN is 3.73 eV, and the swap leaves no level deep in it, and no free electrons or holes.", "A learned potential (PET-OMat) gave DFT its first guesses, and found no other low minimum by pushing the atoms around this pair, leaving aside any in which it goes back. Also relaxed: Ag–Ba (4.13 Å), 0.04 eV higher; Ag–Ba (4.07 Å), 0.05 eV higher; Ag–Ba (4.20 Å), 0.09 eV higher."]}, "run_times": {"this_property": ["The learned potential PET-OMat, relaxations of a supercell with an antisite pair (112 atoms, 4 defect positions): 3.2 min on 16 vCPUs (Intel Xeon).", "r²SCAN relaxation in a fixed cell, 5 runs (112 atoms, 6 k-points): from 45 s (5 steps) to 61 s (7 steps) on 16 vCPUs (AMD EPYC), summing to 4.3 min.", "r²SCAN single point, 13 runs: from 33 s (56 atoms, 54 k-points) to 2.1 min (112 atoms, 3×3×3 k-mesh) on 16 vCPUs (AMD EPYC), summing to 16 min.", "r²SCAN single point (56 atoms, 12 k-points): 37 s on 4 vCPUs (Intel Xeon).", "Together these used 6.2 vCPU-hours.", "Its runs, timed or not, include those on the perfect crystal."]}}